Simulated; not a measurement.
{"material": "amorphous Ge₂₅Se₄₅Te₃₀", "family": "selector and phase-change alloys", "design": {"base": "Se", "second": "Ge", "second_percent": 25, "third": "Te", "third_percent": 30, "fourth": null, "fourth_percent": 0}, "nominal_atomic_percent": {"Ge": 25.0, "Se": 45.0, "Te": 30.0}, "method": "One cell of this glass, which learned potentials quenched from the melt and DFT then relaxed. One cell's values scatter about the glass's. The melts were cooled under a load, which was chosen to bring six trial glasses near their measured densities. So fast a quench leaves more disorder than a real glass has, and the composition may really crystallise or unmix. VASP then calculated the cells in r²SCAN+rVV10 at one k-point, without spin. A cell counts as relaxed if no force is over 0.15 eV/Å. A learned potential proposes how the ions follow a strain or a field, and directions in which it slides are pinned. That can leave one cell's modulus a fifth too high. The moduli are Voigt's averages, an upper bound. Neighbours are counted within 0.4 Å of the sum of their covalent radii but not across four-membered rings, and their means are over the atoms. The mean bond length averages each kind of bond's median. The formation energy is from the elements' crystals and molecules, whose runs had their own cutoff and k-meshes, with no correction. The electrons' responses are plain r²SCAN's. The spectrum is of independent electrons on a finer mesh, with the empty bands raised by HSE06's shift. Tauc's line is fitted where α is 100,000 to 400,000 per cm. The index is at 1550 nm, from that spectrum alone. The index leaves out the defects' absorption, below the Tauc gap or under 0.25 eV in r²SCAN. A nearly gapless cell's index can be a fifth from the others'.", "check_against_measurements": {"summary": "Against measurements on chalcogenide films and glasses, this method's mean error, and its root-mean-square error in a change, were: density 3% low and 4% (32 cases, and 1 with no value); Young's modulus 14% low and 20% (32 cases); index 7% high and 11% (18 cases); dielectric constant κ 4% high and 24% (8 cases, and 2 with no value); Tauc gap 22% low and 29% (27 cases). Over amorphous materials of all sorts, they were 1% high and 2% for 50 bond lengths, and 1% high and 13% for 53 coordination numbers. Between like materials the Tauc gap did no better than predicting no change. There were too few cases to judge dielectric constant κ. No formation energy or thermal conductivity was compared.", "properties": {"density": {"bar": "met", "least_change_taken_as_resolved": "10%"}, "Young's modulus": {"bar": "missed, with an error in a change of 20%, against a bar of 13% and 44% for predicting no change", "least_change_taken_as_resolved": "22%"}, "refractive index": {"bar": "missed, with an error in a change of 11%, against a bar of 3.5% and 22% for predicting no change", "least_change_taken_as_resolved": "13%"}, "mean bond length": {"bar": "missed, with an error in a change of 2.7% among films, against a bar of 2% and 22% for predicting no change", "least_change_taken_as_resolved": "4%"}, "mean coordination number": {"bar": "missed, with an error in a change of 13% (15% among films), against a bar of 10% and 69% for predicting no change", "least_change_taken_as_resolved": "17%"}}, "failed": {"Tauc gap, between like materials": "an error in a change of 29%, against a bar of 9% and 24% for predicting no change"}}, "atoms_in_the_cell": {"Ge": 25, "Se": 45, "Te": 30}, "density_g_per_cm3": 4.686, "youngs_modulus_gpa": 17.795, "mean_coordination": 2.48, "mean_bond_length_angstrom": 2.481, "formation_energy_ev_per_atom": -0.098, "bulk_modulus_gpa": 13.052, "shear_modulus_gpa": 6.991, "failures": [], "structure_from_the_learned_potential": {"cubic_cell_side_angstrom": 14.658, "positions_angstrom": {"Ge": [[8.999, 6.98, 5.921], [11.73, 1.932, 4.342], [0.492, 5.133, 6.703], [3.264, 10.746, 4.525], [5.838, 2.783, 9.613], [6.295, 4.534, 6.481], [0.124, 1.36, 2.135], [3.362, 1.666, 0.367], [12.828, 4.814, 9.137], [2.695, 7.25, 4.895], [2.991, 12.201, 7.789], [8.206, 10.954, 10.049], [12.924, 11.011, 5.404], [6.701, 9.885, 13.081], [4.8, 3.797, 12.71], [10.328, 9.225, 8.419], [0.006, 13.936, 4.575], [4.898, 14.02, 9.257], [5.093, 2.787, 3.548], [1.482, 10.3, 10.53], [5.194, 8.937, 3.082], [8.633, 3.752, 4.072], [13.981, 9.676, 13.577], [11.852, 13.899, 6.9], [2.936, 9.679, 13.043]], "Se": [[9.609, 6.916, 8.223], [1.344, 6.777, 8.192], [9.725, 1.901, 3.116], [3.1, 3.167, 2.214], [9.575, 9.164, 5.13], [5.328, 11.998, 8.093], [4.85, 8.733, 14.07], [11.49, 1.598, 6.669], [13.047, 3.861, 3.851], [0.974, 2.912, 7.439], [10.168, 9.814, 10.794], [3.938, 10.798, 2.252], [7.446, 8.685, 2.423], [3.995, 6.905, 2.937], [2.831, 12.852, 5.504], [12.816, 5.316, 6.813], [12.773, 0.107, 3.204], [6.206, 9.923, 10.767], [4.256, 3.774, 5.552], [11.462, 13.317, 9.153], [3.769, 2.895, 10.757], [1.421, 9.257, 4.775], [10.901, 12.445, 5.334], [14.207, 13.425, 6.834], [1.101, 5.541, 4.464], [5.816, 13.816, 11.408], [2.935, 11.704, 11.793], [1.526, 0.968, 4.12], [6.628, 11.94, 14.269], [10.079, 5.622, 4.277], [8.545, 10.659, 7.719], [3.367, 5.381, 13.744], [5.275, 9.771, 5.339], [1.637, 10.318, 8.16], [2.509, 14.067, 9.172], [2.233, 8.195, 11.333], [5.76, 1.126, 7.927], [6.835, 4.129, 2.568], [5.5, 2.007, 14.129], [0.144, 3.374, 9.593], [6.23, 4.974, 8.776], [13.191, 6.886, 10.236], [1.367, 9.907, 0.169], [8.036, 2.981, 6.207], [6.668, 6.697, 5.574]], "Te": [[5.503, 0.237, 3.36], [14.621, 11.806, 3.081], [10.518, 3.876, 9.763], [3.705, 6.999, 7.287], [12.018, 10.926, 0.118], [10.679, 4.907, 0.627], [14.005, 7.14, 14.091], [9.751, 13.05, 1.984], [7.404, 14.016, 5.177], [13.197, 0.552, 9.823], [11.86, 8.714, 4.073], [12.082, 6.026, 12.474], [1.064, 4.507, 13.021], [0.5, 13.551, 0.812], [9.571, 2.482, 14.254], [13.687, 10.692, 11.216], [8.193, 13.589, 10.5], [8.743, 8.23, 13.342], [10.815, 8.848, 1.353], [11.464, 0.527, 14.449], [7.796, 2.435, 11.288], [11.601, 1.92, 11.548], [13.141, 3.787, 1.31], [3.261, 13.741, 0.654], [1.38, 1.768, 13.352], [7.411, 6.785, 0.663], [8.83, 13.336, 13.991], [7.634, 11.958, 3.382], [12.786, 9.537, 7.654], [7.095, 4.954, 12.253]]}}, "structure_relaxed_by_dft": {"cubic_cell_side_angstrom": 14.827, "positions_angstrom": {"Ge": [[9.068, 7.029, 5.907], [11.909, 2.018, 4.51], [0.497, 5.315, 6.701], [3.343, 10.923, 4.619], [5.958, 2.822, 9.701], [6.358, 4.577, 6.515], [0.221, 1.617, 2.408], [3.374, 1.682, 0.366], [13.001, 4.958, 9.187], [2.696, 7.435, 4.854], [3.091, 12.396, 7.952], [8.294, 11.002, 10.14], [13.082, 11.236, 5.553], [6.746, 9.911, 13.238], [4.695, 3.756, 12.763], [10.381, 9.228, 8.478], [0.002, 14.159, 4.655], [5.085, 14.222, 9.388], [5.165, 2.768, 3.546], [1.519, 10.508, 10.72], [5.27, 9.126, 3.103], [8.737, 3.766, 4.087], [14.176, 9.693, 13.783], [12.031, 14.102, 7.006], [2.984, 9.79, 13.217]], "Se": [[9.694, 6.911, 8.202], [1.288, 7.077, 8.082], [9.93, 1.922, 3.227], [3.168, 3.206, 2.214], [9.67, 9.24, 5.158], [5.435, 12.184, 8.206], [4.875, 8.76, 14.227], [11.727, 1.646, 6.845], [13.134, 3.984, 3.942], [0.987, 3.133, 7.527], [10.228, 9.781, 10.846], [4.021, 11.036, 2.339], [7.541, 8.799, 2.486], [4.036, 7.105, 2.913], [2.873, 13.006, 5.646], [12.96, 5.448, 6.854], [12.971, 0.223, 3.315], [6.239, 10.124, 10.931], [4.335, 3.803, 5.537], [11.736, 13.451, 9.271], [3.819, 2.796, 10.762], [1.449, 9.482, 4.838], [11.015, 12.663, 5.463], [14.374, 13.533, 6.895], [1.091, 5.726, 4.438], [6.075, 14.01, 11.527], [3.014, 11.859, 12.007], [1.535, 1.057, 4.403], [6.696, 11.907, 14.529], [10.164, 5.667, 4.279], [8.602, 10.667, 7.802], [3.139, 5.249, 13.774], [5.348, 9.895, 5.391], [1.604, 10.612, 8.338], [2.685, 14.308, 9.296], [2.252, 8.369, 11.453], [6.026, 1.118, 8.042], [6.939, 4.052, 2.541], [5.464, 1.96, 14.167], [0.259, 3.76, 9.679], [6.258, 5.023, 8.814], [13.141, 7.072, 10.277], [1.406, 10.002, 0.179], [8.125, 3.038, 6.236], [6.733, 6.716, 5.542]], "Te": [[5.297, 0.175, 3.53], [0.15, 12.12, 3.016], [10.724, 3.913, 9.817], [3.679, 7.111, 7.24], [12.205, 10.836, 0.274], [10.726, 4.735, 0.526], [14.248, 7.109, 14.111], [9.958, 13.122, 1.912], [7.418, 14.139, 5.089], [13.379, 0.464, 10.108], [11.996, 8.783, 4.223], [12.226, 6.073, 12.534], [0.788, 4.334, 13.208], [0.491, 13.972, 0.904], [9.553, 2.202, 14.549], [13.887, 10.86, 11.485], [8.387, 13.632, 10.531], [8.777, 8.27, 13.51], [11.129, 8.673, 1.52], [11.623, 0.45, 14.516], [7.835, 2.558, 11.523], [11.728, 1.958, 11.642], [13.168, 3.856, 1.351], [3.27, 13.944, 0.787], [1.44, 1.618, 13.445], [7.509, 6.911, 0.746], [8.849, 13.314, 14.149], [7.872, 12.071, 3.373], [12.837, 9.581, 7.684], [6.964, 5.028, 12.384]]}}, "run_times": ["melt and quench on a learned NEP in LAMMPS, and an anneal on PET-MAD-S 1.6, 6 runs (100 atoms): 862 to 951 s each on 4 vCPUs (AMD EPYC).", "r²SCAN+rVV10 relaxation in VASP, 6 runs (100 atoms): 604 to 1,672 s each on 16 vCPUs (AMD EPYC, Intel Xeon).", "r²SCAN response to a field in VASP, 4 runs (100 atoms): 1,561 to 3,651 s each on 16 vCPUs (AMD EPYC, Intel Xeon).", "r²SCAN+rVV10 force constants in VASP, 4 runs (100 atoms): 445 to 1,096 s each on 16 vCPUs (AMD EPYC, Intel Xeon).", "r²SCAN+rVV10 elastic constants in VASP, 6 runs (100 atoms): 1,148 to 2,560 s each on 16 vCPUs (AMD EPYC, Intel Xeon).", "HSE06 levels in VASP, 4 runs (100 atoms): 242 to 633 s each on 16 vCPUs (AMD EPYC, Intel Xeon).", "r²SCAN optical spectrum in VASP, 4 runs (100 atoms): 549 to 711 s each on 16 vCPUs (AMD EPYC, Intel Xeon)."]}